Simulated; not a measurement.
{"formula": "NaCe3GeS7", "space_group": "P6_3", "property": "effective masses", "method": {"name": "r²SCAN without spin–orbit coupling or phonons, as the bare bands' conductivity masses, averaged over each edge's carriers at 300 K", "program": "The DFT code and BoltzTraP2 26.3.1"}, "notes": ["A carrier's mass is the harmonic mean over directions.", "The distance to the next band is the least at one k-point, among the states within 0.1 eV of the edge.", "A density-of-states mass is that of one band with both spins which would hold as many carriers.", "The moments are held in their order, which a real crystal may have lost at 300 K. Another order, even of nearly the same energy, can halve or double a heavy mass.", "Values are capped at 50 mₑ. A heavier mass is only rough, and the interpolation's noise can make it far too light.", "Coordinates of k are in the reciprocal axes of the conventional cell.", "The remaining notes are on the crystal's structure and ground state.", "r²SCAN leaves the 4f electron of trivalent Ce at the Fermi level, which can make an insulator a metal. A partly filled 4f shell has several states in r²SCAN, and a calculation can end in one that is up to 0.1 eV per atom above the lowest.", "r²SCAN can choose the wrong magnetic order, or give one to a crystal that really has none."], "caution": "Some of these results are doubtful; see the notes after them.", "structure": {"cell": {"a": 10.347, "c": 5.877}, "sites": [["Na", "2a", 0, 0, 0], ["Ce", "6c", 0.1278, 0.3603, 0.2699], ["Ge", "2b", "1/3", "2/3", 0.8541], ["S", "2b", "1/3", "2/3", 0.4815], ["S", "6c", 0.0907, 0.2562, 0.748], ["S", "6c", 0.1081, 0.587, 0.0053]], "relaxed_in": "r²SCAN", "starting_structure": "a calculated one from the Materials Project"}, "values": {"electron_mass_mₑ": 26, "electron_masses_by_direction_mₑ": {"in the ab plane": "over 50", "along c": 11}, "electron_density_of_states_mass_mₑ": 12, "effective_density_of_conduction_states_at_300_K_per_cm3": 1.1e+21, "conduction_bottom_at": "near k = (0, 0, 0.37)", "distance_to_the_next_conduction_band_of_its_spin_eV": 0.0, "distance_to_the_conduction_bottom_of_the_other_spin_eV": 0.39, "hole_mass_mₑ": "over 50", "hole_masses_by_direction_mₑ": {"in the ab plane": "over 50", "along c": "over 50"}, "hole_density_of_states_mass_mₑ": 31, "effective_density_of_valence_states_at_300_K_per_cm3": 4.2e+21, "valence_top_at": "K", "distance_to_the_next_valence_band_of_its_spin_eV": 0.0, "distance_to_the_valence_top_of_the_other_spin_eV": 1.18}, "ground_state": {"method": "r²SCAN", "program": "dft", "energy_above_hull_meV_per_atom": 2, "magnetic_order": "ferromagnetic", "kind_of_order_is_decided_in_this_method": false}, "notes_on_the_results": {"notes": ["Electrons, whose edge lies at a point near k = (0, 0, 0.37): 90 mₑ in the ab plane and 11.0 along c, with a harmonic mean of 26.4. Their density-of-states mass, that of one band with both spins which would hold as many carriers as all their valleys do, is 12.2 mₑ. At the edge's own wavevector, the next band of its spin lies 0.06 eV higher. Among the states within 0.1 eV of the edge, that vertical distance falls to zero. The other spin's edge lies about 0.39 eV higher.", "The valence band comes within 0.02 eV of its top at a point near k = (0, 0, 0.37) too.", "Holes, whose edge lies at K: 900 mₑ in the ab plane and 160 along c, with a harmonic mean of 350. Their band comes within 0.02 eV of that edge at a point near k = (0, 0, 0.37), where the gap counts as direct. Their density-of-states mass, that of one band with both spins which would hold as many carriers as all their valleys do, is 30.6 mₑ. At the edge's own wavevector, the next band of its spin lies 0.02 eV lower. Among the states within 0.1 eV of the edge, that vertical distance falls to zero. The other spin's edge lies about 1.18 eV lower.", "HSE06 puts the conduction bottom at K, so the electrons' masses may differ from these.", "HSE06 puts the valence top at Γ, so the holes' masses may differ from these.", "The gap of these bands, 0.88 eV, is well under HSE06's, 2.89, so their edges may be other states than the real ones, or have other shapes.", "The conduction band may be cerium's 4f, which r²SCAN misplaces.", "The interpolation failed our checks on a uniform k-mesh of 112 points, so these masses are from one of 360, with any finer points near the band edges.", "The remaining notes are on the crystal's structure and ground state.", "The magnetic order is undecided, since the lowest states are too close to rank with confidence.", "Beside the open 4f shell of trivalent Ce, the gap in r²SCAN usually opens at the 4f levels, and one of this size was typically a third of HSE06's in our tests."], "on_the_method": {"known_error": "We have no test on magnets or on bands as narrow as its electrons' and holes', whose masses depend strongly on the functional, and whose real carriers often hop as small polarons."}}, "run_times": {"this_property": ["r²SCAN single point with band energies, 11 runs (24 atoms, 112 k-points, spin-polarised): from 16 min (bands at 2 k-points) to 26 min (bands at 320 k-points) on 16 vCPUs (AMD EPYC), summing to 3.8 h.", "BoltzTraP2, band interpolation and Boltzmann transport, 2 runs (24 atoms, 27 bands): 6 s (60 irreducible k-points) and 13 s (398 irreducible k-points) on 4 vCPUs (AMD EPYC).", "Together these used 61 vCPU-hours."]}}